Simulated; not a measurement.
{"formula": "SrY2O4", "space_group": "Pnma", "property": "surface energy and band edges", "of": {"face": "(0 0 1)", "termination": "O, with O at 0.49 Å and Sr at 0.79 Å beneath it as cut"}, "method": {"name": "r²SCAN on a slab, with HSE06 for the band edges that are marked so", "program": "dft", "known_error": "In our tests on ten faces, ionisation energies were on average 0.4 eV off in HSE06 and 0.8 in r²SCAN, and up to 1.1 and 1.7 too low (MgO), and seven faces' affinities 0.3 and 0.4 eV off on average, and up to 0.9 and 1.2; the surface energy is untested."}, "notes": ["The band edges are the crystal's own, and leave out the face's states in the gap.", "The cut breaks 17.5 Sr–O (2.72 to 2.89 Å) and 5.8 Y–O (2.25 Å) bonds per nm², for the two new faces together.", "The slab is bare and stoichiometric. A learned potential (PET-OMat) chose its cut and starting positions, from which r²SCAN relaxed it, with its middle held. A reconstruction may have been missed.", "The remaining notes are on the crystal's structure and ground state.", "The gap in r²SCAN is typically 20 to 30% too narrow, by our tests."], "values": {"surface_energy_J_per_m2": 1.04, "ionisation_energy_eV": 5.62, "electron_affinity_eV": 1.32, "ionisation_energy_hse06_eV": 6.31, "electron_affinity_hse06_eV": 1.0, "gap_at_face_eV": 3.63, "filled_surface_states_above_valence_top_eV": 0.23, "empty_surface_states_below_conduction_bottom_eV": 0.43, "tensile_surface_stress_averaged_over_directions_N_per_m": -0.3, "outer_atoms_move_out_from_slab_middle_A": {"O": -0.21}}, "structure": {"cell": {"a": 10.073, "b": 3.409, "c": 11.921}, "sites": [["Sr", "4c", 0.2472, 0.25, 0.1496], ["Y", "4c", 0.0769, 0.25, 0.3879], ["Y", "4c", 0.0771, 0.25, 0.8895], ["O", "4c", 0.075, 0.25, 0.5774], ["O", "4c", 0.2886, 0.25, 0.825], ["O", "4c", 0.3743, 0.25, 0.5199], ["O", "4c", 0.4855, 0.25, 0.2839]], "relaxed_in": "r²SCAN", "starting_structure": "a measured one from the Crystallography Open Database", "slab": {"atoms": 56, "thickness_A": 23.8, "surface_cell": {"a": 3.41, "b": 10.07, "gamma": 90.0}}}, "ground_state": {"method": "r²SCAN", "program": "dft", "energy_above_hull_meV_per_atom": 0, "magnetic_order": "none"}, "run_times": {"this_property": ["The learned potential PET-OMat, first guess at the structure, which DFT may not use (28 atoms): 10 s on 4 vCPUs (Intel Xeon).", "The learned potential PET-OMat, screening and relaxations of candidate slabs, 4 runs: from 99 s (at most 128 atoms, 1 face) to 7.2 min (at most 128 atoms, 13 faces) on 16 vCPUs, summing to 15 min.", "r²SCAN relaxation in a fixed cell, 7 runs (cell with vacuum): from 49 s (28 atoms, 10 k-points, 8 steps) to 27 min (112 atoms, 6 k-points, 13 steps) on 16 vCPUs, summing to 70 min.", "r²SCAN single point, 5 runs (28 atoms): from 12 s (36 k-points) to 34 s (48 k-points) on 4 vCPUs (AMD EPYC), summing to 1.8 min.", "r²SCAN single point, 12 runs: from 13 s (56 atoms, 18 k-points) to 24 min (84 atoms, 12 k-points, cell with vacuum) on 16 vCPUs (AMD EPYC), summing to 55 min.", "r²SCAN single point with band energies, 3 runs (cell with vacuum): from 4.7 min (56 atoms, 12 k-points, bands at 23 k-points) to 33 min (168 atoms, 6 k-points, bands at 14 k-points) on 16 vCPUs (AMD EPYC), summing to 44 min.", "r²SCAN single point with band energies, 2 runs (28 atoms, bands at 1 k-point): 11 s (24 k-points) and 26 s (12 k-points) on 4 vCPUs (AMD EPYC).", "HSE06 single point with band energies (28 atoms, 12 k-points, bands at 1 k-point): 99 s on 16 vCPUs (Intel Xeon).", "HSE06 single point, 2 runs (8 k-points, cell with vacuum): 3.6 min (28 atoms) and 12 min (56 atoms) on 16 vCPUs (AMD EPYC).", "HSE06 single point (112 atoms, 4 k-points, cell with vacuum): 71 min on 32 vCPUs (AMD EPYC).", "r²SCAN single point, with its SCF unconverged (84 atoms, 12 k-points, cell with vacuum): 4.9 min on 16 vCPUs (AMD EPYC).", "Together these used 94 vCPU-hours.", "These runs were for 5 cuts of its faces together."]}}